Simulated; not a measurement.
{"formula": "MnSi", "space_group": "P2_13", "property": "relaxed structure and ground state", "method": {"name": "r²SCAN+D4", "program": "dft", "in_general": "The crystal is relaxed with density functional theory in a plane-wave PAW code, using r²SCAN+D4, with spin. That is r²SCAN, a meta-GGA functional, with the D4 correction for dispersion forces. DFT starts from a learned potential's guess (PET-MAD or PET-OMat) where that lies near the starting structure, and from the starting structure too where the guess goes far. A few collinear magnetic orders are tried wherever a moment survives, and the relaxation keeps the starting symmetry unless such an order lowers it. All this is at 0 K, for perfectly ordered crystals, without zero-point energy, spin–orbit coupling or a Hubbard U. D4 adds an attraction between pairs of atoms, whose strength goes by their elements, their numbers of neighbours and their estimated charges, and a term for triples. For many elements the pairs' strength can change abruptly with the number of neighbours, which put steps of up to 40 meV per atom in the energies of their measured crystals as we scaled the cells. Such steps turned up with Be, Na, Mg, K, Ca, Cr, Mn, Fe, Co, Ni, Rb, Sr, Tc, Ru, Pd, In, Sn, Cs, Ba, Eu, Re, Os, Tl and Pb, though seldom with some of them. Smaller ones, of up to about 7 meV per atom, also turned up with some of the other elements, most often Mo and W.", "caveats": ["In our tests, without D4, r²SCAN made most magnetic metals' net moments too large, a few by over half. A weak moment can be several times too large, and even a large one may not be real."]}, "notes": ["In our tests, without D4, r²SCAN made most magnetic metals' net moments too large, a few by over half. A weak moment can be several times too large, and even a large one may not be real.", "The dispersion term of r²SCAN+D4 can change abruptly with an atom's number of neighbours. As we scaled measured crystals' cells, this put steps of up to 36 meV per atom in the energies of some with Mn. We didn't check this crystal or its elements' references for such a step. One could make its cell and energy wrong."], "structure": {"cell": {"a": 4.541}, "sites": [["Mn", "4a", 0.1106, 0.1106, 0.1106], ["Si", "4a", 0.4046, 0.4046, 0.4046]], "relaxed_in": "r²SCAN+D4", "starting_structure": "a measured one from the Crystallography Open Database", "before_relaxation": {"space_group": "P2_13", "cell": {"a": 4.556}, "sites": [["Mn", "4a", 0.1119, 0.1119, 0.1119], ["Si", "4a", 0.4038, 0.4038, 0.4038]]}}, "values": {"volume_Å3_per_atom": 11.71, "density_g_per_cm3": 5.89, "formation_energy_eV_per_atom": -0.38, "band_gap_eV": 0.0, "magnetic_order": "ferromagnetic", "net_spin_moment_μB_per_formula_unit": 2.02, "largest_atomic_spin_moment_μB": 2.17}, "measured": ["Measured at an unlisted temperature: a = 4.556 Å (Jørgensen and Rasmussen, Powder Diffraction, 1991; COD 9013972). The relaxed volume is 1.0% smaller. In the measured cell, the relaxed fractional coordinates put every atom within 0.01 Å of its measured place."], "notes_on_the_results": {"notes": ["Relaxed MnSi: space group P2_13, 8 atoms in the primitive cell, 11.71 Å³ per atom, 5.89 g/cm³", "Neighbours: Mn has 7 Si (1 at 2.31, 3 at 2.39 and 3 at 2.52 Å) and 6 Mn at 2.79 Å. Si has 7 Mn (1 at 2.31, 3 at 2.39 and 3 at 2.52 Å). The shortest Si–Si distance is 2.81 Å.", "Formation energy: −0.380 eV per atom, from antiferromagnetic δ-Mn (space group Im-3m, not its usual form) and Si (space group Fd-3m).", "Magnetism: ferromagnetic, with a net moment of 2.02 μB per formula unit (μ₀M = 1.004 T). The moments within atomic spheres, whose radii are about 0.4 of each atom's shortest bond and so grow with it, are Mn 2.17, Si −0.13 μB.", "This is the lowest state found from 14 collinear starts. On the structure relaxed from parallel spins, rougher runs with fewer k-points give the states these energies in meV per Mn, by the share of Mn–Mn pairs that are opposed: parallel, 0; 1/3 at 2.79 Å and 2/3 at 4.39 Å, +67; 1/3 at 2.79 Å and 1/3 at 4.39 Å, +81; half at 2.79 Å and half at 4.39 Å (0.2 to 2.1 μB on only 7/8 of the Mn), +118. With each relaxed and with the full k-points, the best other state lies 58 meV per Mn higher. The list leaves out further states, from +168 up.", "Band gap (r²SCAN+D4): none, so it is a metal. Its electrons could fill whole bands, but these overlap the next by at least 1.50 eV. The density of states at the Fermi level, averaged over about 0.1 eV, is 0.24 per eV per atom. Its spin polarisation is 69%, in favour of the minority spin."]}, "run_times": {"this_calculation": ["r²SCAN+D4 single point, 5 runs (8 atoms): from 4 s (432 k-points, light settings) to 40 s (1,024 k-points, spin-polarised) on 4 vCPUs (AMD EPYC), summing to 86 s.", "r²SCAN+D4 single point, 12 runs (spin-polarised): from 14 s (8 atoms, 432 k-points, light settings) to 3.2 min (16 atoms, 6×6×6 k-mesh, light settings) on 16 vCPUs, summing to 10 min.", "r²SCAN+D4 relaxation, 4 runs (spin-polarised): from 17 s (8 atoms, 432 k-points, 5 steps) to 7.2 min (16 atoms, 196 k-points, 10 steps) on 16 vCPUs (AMD EPYC), summing to 11 min.", "r²SCAN+D4 relaxation, with its SCF unconverged (16 atoms, 196 k-points, spin-polarised): 78 s on 16 vCPUs (AMD EPYC).", "r²SCAN+D4 single point with band energies (8 atoms, 1,024 k-points, bands at 121 k-points, spin-polarised): 13 s on 16 vCPUs (AMD EPYC).", "Together these used 6.1 vCPU-hours."]}}